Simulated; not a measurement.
{"formula": "BaAu2P", "space_group": "I-4m2", "property": "orbital make-up of the electronic states", "method": {"name": "r²SCAN+rVV10, with Löwdin's projections of the states", "program": "our DFT code", "known_error": "In our tests on 61 crystals, our DFT code and VASP agreed within 0.05 eV on a centre and 1 point on a share nine times in ten, but another choice of orbitals often changes a share by 10 to 60% of itself, and typically moves a centre by 0.1 eV, or by 0.3 for an early metal's d and 0.7 for a metal's p."}, "notes": ["Our DFT code projects the states on free atoms' orbitals, made orthogonal by Löwdin's method, and our own script averages over energy, so counts and shares are approximate.", "A shell's centre is the mean energy of the middle 80% of its filled states, over all its element's atoms, and its marks are the means around their 10% and 90% points. Its count includes its share of the bonds, so a formally empty shell has one too.", "Energies are from the Fermi level, and states are counted down to −12 eV, or −17 for Ba 5p and P 3p. A shell may have gaps between its marks, so its centre is a mean and needn't be a level. Weight in a distant band can pull a mark far out, and the centre too.", "Densities of states are of both spins, and are converged to about 5%, except beside narrow peaks and in dips. Those at the Fermi level are averaged over about 0.1 eV, so beside a steep edge they take in its tail.", "The rest of the states lies in shells that aren't named, such as most elements' outer s, or in no orbital, as between the atoms. Most metals' empty p shells aren't projected on, so their neighbours' counts and shares take in part of that weight.", "The empty d shell of Ba is projected on for the shares, and not for the counts.", "The d shell of Ba is wide enough to take in part of the neighbours' states, so its weight at the Fermi level can be too high.", "These states are calculated without spin–orbit coupling, which would split Au 5d and Ba 5p."], "structure": {"cell": {"a": 4.431, "c": 9.879}, "sites": [["Ba", "2a", 0, 0, 0], ["Au", "4e", 0, 0, 0.3515], ["P", "2c", 0, 0.5, 0.25]], "relaxed_in": "r²SCAN+rVV10", "starting_structure": "a calculated one from the Alexandria database"}, "values": {"filled_shells": {"Ba 5p": {"electrons_per_atom": 6.0, "centre_eV": -13.7, "lower_mark_eV": -14.0, "upper_mark_eV": -12.4}, "Au 5d": {"electrons_per_atom": 9.7, "centre_eV": -4.9, "lower_mark_eV": -6.4, "upper_mark_eV": -3.5}, "P 3p": {"electrons_per_atom": 4.2, "centre_eV": -4.13, "lower_mark_eV": -6.9, "upper_mark_eV": -1.1}}, "states_at_the_fermi_level_per_eV_per_atom": 0.42, "mean_states_per_eV_per_atom_in_ranges_from_the_fermi_level": {"−1.5 to 0 eV": 0.29, "−0.3 to 0 eV": 0.35, "0 to 0.3 eV": 0.47, "0 to 1.5 eV": 0.36}, "shares_at_the_fermi_level_percent": {"Ba 5d": 30, "P 3p": 23, "Au 5d": 10, "the rest": 36}, "states_at_the_fermi_level_per_eV_per_atom_of_its_element": {"Ba 5d": 0.51, "Au 5d": 0.088, "P 3p": 0.4}}, "ground_state": {"method": "r²SCAN+rVV10", "program": "our DFT code", "energy_above_hull_meV_per_atom": 33, "magnetic_order": "none"}, "notes_on_the_results": {"notes": ["Within 1.5 eV of the Fermi level the density of states, per eV and atom and averaged over about 0.1 eV, is highest (0.58) at the upper end of that range. Within 1.5 eV of the Fermi level it is lowest (0.16) at −0.80 eV."]}, "run_times": {"this_property": ["Our DFT code, r²SCAN+rVV10 single point with density of states, 2 runs (4 atoms, 9×9×9 k-mesh, 16×16×16 k-mesh for the density of states): 47 to 48 s each on 4 vCPUs (AMD EPYC).", "Of these, the runs added for the analysis of the shells (methods run: r²SCAN+rVV10) used 3.1 vCPU-minutes.", "Of these, the runs added for the analysis of the Fermi level (methods run: r²SCAN+rVV10) used 3.2 vCPU-minutes.", "A calculation may also rest on runs that weren't added for it."]}}